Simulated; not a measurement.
{"formula": "CaMn3O5", "space_group": "P2_1/m", "property": "Bader charges", "method": {"name": "r²SCAN+U (U = 1.7 eV on Mn), with Bader's analysis of the density", "program": "our DFT code", "known_error": "In our tests on over 100 crystals, our DFT code's and VASP's mean charges of an element differed by 0.01 e in the median, and by about 0.3 e at most, in perchlorates, where our DFT code's match a calculation with all the electrons."}, "notes": ["Sites are numbered by element in the order of the structure's list, and are given only where an element's atoms differ by 0.05 e or more.", "A Bader charge is not an oxidation state: in a salt it's usually smaller, and in an alloy it also counts how the atoms share the space.", "Our own script averages the atoms' charges, and gives any maximum of the density on a bond between two like atoms of a non-metal or metalloid to those atoms.", "The remaining notes are on the crystal's structure and ground state.", "In our tests on oxides, the gap in r²SCAN with a U missed measured ones by 0.5 eV on average, and was about as often too wide as too narrow.", "r²SCAN+U can choose the wrong magnetic order, or give one to a crystal that really has none.", "With a U, an order of the d orbitals can distort a crystal far more than it really does."], "caution": "The crystal's structure or ground state is in some doubt; see the notes after the results.", "values": {"mean_charges_e": {"Ca": 1.58, "Mn": 1.69, "O": -1.33}, "charges_of_unlike_sites_e": {"Mn1": 1.77, "Mn2": 1.65, "O1": -1.3, "O2": -1.33, "O3": -1.35}, "mean_basin_volumes_Å3": {"Ca": 11.1, "Mn": 8.6, "O": 12.4}}, "structure": {"cell": {"a": 3.13, "b": 12.531, "c": 5.258, "beta": 106.34}, "sites": [["Ca", "2e", 0.4585, 0.25, 0.9389], ["Mn", "2a", 0, 0, 0], ["Mn", "4f", 0.2892, 0.6085, 0.5482], ["O", "2e", 0.8017, 0.25, 0.6025], ["O", "4f", 0.0547, 0.1342, 0.1735], ["O", "4f", 0.4336, 0.0464, 0.7313]], "relaxed_in": "r²SCAN+U (U = 1.7 eV on Mn)", "starting_structure": "a calculated one from the Open Quantum Materials Database"}, "ground_state": {"method": "r²SCAN+U", "program": "our DFT code", "energy_above_hull_meV_per_atom": 33, "magnetic_order": "antiferromagnetic"}, "notes_on_the_results": {"notes": ["The remaining notes are on the crystal's structure and ground state.", "The crystal's relaxation began in space group Cmcm with 18 atoms in the primitive cell, and didn't keep that symmetry.", "Against the structure on which the magnetic orders were first compared, the lowest one's relaxation strains the crystal by up to 1.2% and shifts atoms by up to 0.22 Å."]}, "run_times": {"this_property": ["Our DFT code, r²SCAN+U single point with Bader charges (36 atoms, 240 k-points, spin-polarised): 2.1 min on 16 vCPUs (AMD EPYC)."]}}